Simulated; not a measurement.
{"formula": "MnRhZn4", "space_group": "Immm", "property": "magnetocrystalline anisotropy and orbital moments", "method": {"name": "r²SCAN with spin–orbit coupling, in the projected form, by second variation, summed by tetrahedra", "program": "dft", "known_error": "On 20 ferromagnetic metals in our tests, given their measured structures and orders, it had the measured easy direction for 16 and the anisotropy constant within a factor of two for 10, but another order can reverse its sign. r²SCAN has no unique form for spins that can tilt. On 60 random magnets with small cells, in the DFT code but with smearing, older PAW data and coarser k-meshes, the spin–orbit part in its multicollinear form, which we trust less, differed from the projected form's by a median of 21%, and had the other sign for 6. In the projected form, second variation came within 10% of self-consistent runs for 56 of the 58 of those that had both."}, "notes": ["The anisotropy is for 0 K, and includes the dipolar energy. We haven't tested the orbital moments against measurements.", "The remaining notes are on the crystal's structure and ground state.", "r²SCAN can give a metal moments that are too large, or that the real one lacks, and can choose the wrong order."], "caution": "Some of these results are doubtful; see the notes after them.", "structure": {"cell": {"a": 4.223, "b": 5.35, "c": 7.297}, "sites": [["Mn", "2a", 0, 0, 0], ["Rh", "2d", 0.5, 0, 0.5], ["Zn", "8l", 0, 0.2493, 0.3346]], "relaxed_in": "r²SCAN", "starting_structure": "a calculated one from the Alexandria database"}, "values": {"anisotropy_constant_MJ_per_m3": 0.05, "anisotropy_energy_meV_per_magnetic_atom": 0.026, "easy_axis": "a", "hard_axis": "[0 1 −0.07]", "direction_is_clear_of_the_k_point_error": true, "orbital_moments_μB": {"spins along a": {"Mn": 0.016}, "spins along [0 0.12 1]": {"Mn": 0.02}}}, "ground_state": {"method": "r²SCAN", "program": "dft", "energy_above_hull_meV_per_atom": 11, "magnetic_order": "antiferromagnetic"}, "notes_on_the_results": {"notes": ["In the calculated order, spins are parallel out to 4.22 Å, and opposed in half of the Mn–Mn pairs at 4.99 Å and in all at 5.35 Å. The real crystal's pattern can be another.", "Spin–orbit coupling is added to the collinear state by second variation. In r²SCAN the spin moments within atomic spheres are Mn ±3.95 μB.", "The easiest direction is a. Spins along [0 0.12 1] cost 0.026 meV per magnetic atom more, and along [0 1 −0.07], the hardest, 0.687. The barrier between the first two is K = 0.050 MJ/m³, to within about 0.015 from the k-points and how they are summed. The order has less symmetry than the crystal, and this is for the domain whose spins are reversed by the shortest step along [1 1 −1] and kept by that along [111].", "In meV per magnetic atom, the energy along [0 0.12 1] less that along a is made of −0.0008 from spin–orbit coupling in second variation with smearing, +0.0014 from removing the smearing and +0.0253 from the dipolar fields between the atoms (without a sample's shape). Half the change in each element's spin–orbit energy is Mn −0.0599, Rh +0.0664, Zn −0.0034. That splits what two elements cause together equally between them, and would add up to the first part if second order were exact. The shares leave out what removing the smearing adds, so they are at best a rough guide to which element causes the anisotropy.", "Orbital moments are means over a site's atoms, projected on orthogonalised (Löwdin) atomic orbitals, in second variation, and positive where parallel to the atom's spin.", "The elements' parts nearly cancel, so second variation may be far off a self-consistent result.", "The dipolar part is summed over the spin density of the run without spin–orbit coupling. It leaves out each atom's field on itself, taking an atom to be all the points that lie nearest to it. With touching spheres as the atoms, it would be +0.0245 meV per magnetic atom, in place of +0.0253.", "In its projected form, r²SCAN sees the spin density only along the direction that is being tested, so a tilt of the spins away from that direction has no exchange field.", "The finest k-mesh has 1,920 points. The directions' energies are summed on it by tetrahedra, which have no smearing but converge more slowly with the k-mesh. The density, the spin and orbital moments and the elements' shares have a Gaussian smearing of 0.1 eV. The PAW data and the cutoff, of 528 eV, are the defaults of the DFT code."]}, "run_times": {"this_property": ["r²SCAN single point (12 atoms, 240 k-points, spin-polarised): 36 s on 8 vCPUs (Intel Xeon).", "NumPy and SciPy, dipolar sum over the spin density: 8 s on 8 vCPUs (Intel Xeon).", "r²SCAN single point with force-theorem magnetic anisotropy, continued from the converged state (12 atoms, 240 k-points, 1,920-point k-mesh for the non-self-consistent bands, spin-polarised): 6.7 min on 8 vCPUs (Intel Xeon).", "Together these used 60 vCPU-minutes."]}}